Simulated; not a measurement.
{"step": "SiCl(CH3)2* → SiClCH3* + CH3*", "face": "Co(0001)", "about": "Part of a network of reactions for the thermal atomic layer deposition of Co on itself. The slab was cut from the crystal at rev-vdW-DF2's lattice (a = 2.478, c = 4.003 Å), and is 6.0 Å thick, with its lowest 50% of atoms held. It's a magnet in rev-vdW-DF2, with up to 1.7 μB on an atom, and the learned potentials that proposed its structures take no spin. In rev-vdW-DF2's tests of this slab with Cl, CO and an adatom, a finer k-mesh than the energies' moved an energy of adsorption by up to 0.02 eV (1.2%), a wider cell (where the site was the same) by 0.01 eV (0.7%), and more held layers by 0.02 eV (0.9%), where the percentages are of those energies' mean size. r²SCAN+rVV10 makes the clean slab a stronger magnet than rev-vdW-DF2 does (1.80 μB an atom against 1.67), and can stand apart on it: counted from CH₄ and H₂, it puts a C atom 0.67 eV higher, against at most 0.13 on the pure metals without spin.", "method": "Plane-wave PAW DFT in our DFT code. rev-vdW-DF2 made the structures and vibrations, from starts that learned potentials proposed, and r²SCAN+rVV10, optB88-vdW and RPBE are single points on those structures. optB88-vdW is close kin to rev-vdW-DF2, so their agreement shows little, and RPBE has no dispersion, so it binds large fragments too weakly. A star marks what is adsorbed. Each fragment is alone in its cell on a clean face, where a film that grows is crowded and rough. Energies are electronic, with no zero-point energy unless they say so. The slab is Co64, with its lowest 32 atoms held, in a cell of 0.85 nm² by 22.5 Å, with a dipole correction. Its k-mesh is 2×2 shifted for structures and 3×3 shifted for energies, which are extrapolated from a Gaussian smearing of 0.2 eV. Each energy had a search for lower electronic states. rev-vdW-DF2's also tested for a magnet, and the other methods have spin only where it found one. Wavenumbers are with the slab held still, so by the reduced mass the stretch of a bond to one of its atoms is too low, by up to about half where that atom is much the lighter. Reactants and products are each at their lowest found, and apart, from runs that aren't among those timed here. Atoms count as bonded within 1.22 times the sum of their covalent radii plus 0.1 Å, and hollows of different stacking aren't told apart.", "search": "The learned potential PET-MAD began 18 scans and 40 guesses with the bonds half made, and refined the lowest, which it also tried at 24 other places. Another learned potential climbed from 32 copies of the lowest tops. DFT tried 2 of the lowest paths, and a lower one may exist. Moves between sites and conformers are taken to be faster than the step. One calculator jumped between all these structures, which is the likely cause of any warning on its trajectory's energy.", "known_errors": ["Against 15 barriers of small molecules on Ru, Rh, Ir and NiAl, derived from measurements (three are those of functionals that match molecular beams, one of them RPBE), the mean absolute error was 0.41 eV (46% of the mean size) in rev-vdW-DF2, 0.50 (55%) in r²SCAN+rVV10, 0.35 (39%) in optB88-vdW and 0.16 (18%) in RPBE. On average rev-vdW-DF2 put the 7 from the gas 0.56 eV (77%) too low, the 5 splittings on the surface 0.29 eV (31%) too low and the 3 recombinations 0.28 eV (22%) too high. In rev-vdW-DF2, 29 differences between them of over 0.2 eV (0.87 on average) were 58% off, and 86% had the right sign. So rev-vdW-DF2 missed our pass mark (0.2 eV and 25%, with differences under 50% off and 85% right in sign). RPBE met it. Trends between faces are barely tested. No measured case had a halogen, a precursor or a large ligand, or was on Mo or a silicide.", "A random 162 steps were searched again on PET-MAD alone, about three times as hard and from another seed. In rev-vdW-DF2 its top was over 0.1 eV lower (about 14% of a typical barrier) in 24, and that much higher in 11. Only 10 of the lower ones were converged saddles that lead to the products, and those were at most 0.5 eV lower.", "As a test of the program alone, VASP made r²SCAN+rVV10 single points on the same structures for 1099 steps of smaller fragments without spin. Its barriers differed from our DFT code's by a mean 0.004 eV (0.6% of their mean size), and by at most 0.03."], "outcome": "The top is a saddle that was converged on DFT's forces, with a negative curvature along its mode. DFT relaxations from its two sides gave the structures before and after it. Those could stop at 0.05 eV/Å, so either may be a shelf and no true minimum.", "top_above_the_reactants_eV": {"rev-vdW-DF2": 0.53, "r²SCAN+rVV10": 0.53, "optB88-vdW": 0.63, "RPBE": 0.76, "range": "0.23 eV, 38% of their mean size (0.10 eV without RPBE)"}, "reaction_energy_eV": {"rev-vdW-DF2": -0.06, "r²SCAN+rVV10": -0.02, "optB88-vdW": 0.09, "RPBE": 0.19, "range": "0.25 eV, of values near zero (0.15 eV without RPBE)", "signs": "differ"}, "rates": {"about": "By transition-state theory, at kT/h over the highest in free energy of the top and the two sides, with no tunnelling, diffusion or count of equivalent paths. Where two fragments meet, a constant is per site, and is to be multiplied by both coverages. The adsorbate's atoms vibrate harmonically on a rigid slab, with imaginary modes and those under 50 cm⁻¹ raised to that, which understates the entropy of what is loosely bound.", "°C": [200, 300, 400], "forward": {"rev-vdW-DF2_zero_point_change_to_the_top_eV": -0.05, "rev-vdW-DF2_prefactor_over_the_top_at_300_°C_per_s": "1.3e+12", "log10_rate_constant_per_s": {"rev-vdW-DF2": [7.0, 7.9, 8.5], "r²SCAN+rVV10": [6.9, 7.8, 8.5], "optB88-vdW": [5.9, 7.0, 7.8], "RPBE": [4.6, 5.9, 6.8], "range": [2.4, 2.0, 1.7], "range_without_RPBE": [1.1, 0.9, 0.7]}}, "backward": {"rev-vdW-DF2_zero_point_change_to_the_top_eV": 0.03, "rev-vdW-DF2_prefactor_over_the_top_at_300_°C_per_s": "2.5e+12", "log10_rate_constant_per_s": {"rev-vdW-DF2": [5.8, 6.9, 7.7], "r²SCAN+rVV10": [6.1, 7.2, 8.0], "optB88-vdW": [6.3, 7.3, 8.1], "RPBE": [6.1, 7.2, 7.9], "range": [0.5, 0.4, 0.4], "range_without_RPBE": [0.5, 0.4, 0.4]}}}, "in_rev-vdW-DF2": {"apart": {"SiCl(CH3)2*": "Si to 1 Co; Cl to 1 Co", "CH3*": "C to 3 Co", "SiClCH3*": "Si to 3 Co; Cl to 1 Co"}, "along_the_path": {"before": {"eV_against_the_top_on_the_structures_mesh": -0.52, "parting_Si5–C6_Å": 1.89, "bonded": "Si to 1 Co; Cl to 1 Co"}, "top": {"eV_against_the_top_on_the_structures_mesh": 0.0, "parting_Si5–C6_Å": 2.24, "bonded": "Si to 3 Co; C to 1 Co; Cl to 1 Co"}, "after": {"eV_against_the_top_on_the_structures_mesh": -0.22, "parting_Si5–C6_Å": 2.85, "bonded": "Si to 3 Co; C to 2 Co; H to 1 Co; Cl to 1 Co"}}, "at_the_top": {"bonds_to_the_slab_Å": {"Si5–Co(s)": [2.22, 2.23, 2.63], "C6–Co(s)": [2.15], "Cl10–Co(s)": [2.52]}, "own_bonds_Å": {"C1–Si5": 1.88, "Si5–C6": 2.24, "Si5–Cl10": 2.22}, "bader_charge_e": -0.05, "bader_charges_e": {"C1": -0.7, "Si5": 1.65, "C6": -0.44, "Cl10": -0.69}, "work_function_eV": {"clean": 5.21, "with_it": 4.49}, "d_band_centre_of_the_bonded_atoms_when_clean_eV": -1.39, "moment_of_the_cell_μB": {"clean": 106.89, "with_it": 105.49}, "largest_move_of_a_slab_atom_Å": 0.16, "wavenumbers_cm-1": "190i 48 74 113 128 164 173 195 211 234 300 350 371 642 690 701 766 773 1217 1225 1330 1389 1394 1405 2621 2892 2938 2991 3021 3029", "structure_Å": "C1 0.00 0.00 3.42; H2 -0.02 0.67 4.29; H3 0.70 -0.82 3.62; H4 -1.00 -0.44 3.26; Si5 0.54 0.88 1.86; C6 -0.86 2.61 2.14; H7 -0.16 2.80 2.97; H8 -1.14 3.67 1.90; H9 -1.76 2.13 2.55; Cl10 2.37 1.92 2.58; Co(s) 0.92 -0.27 -0.02; Co(s) -0.38 1.96 0.15; Co(s) 2.18 1.92 0.07"}}, "run_times": ["a search for a fragment's poses with the learned potential PET-MAD (74 atoms): 618 s on 16 vCPUs (AMD EPYC).", "a search for a step's saddles with the learned potential PET-MAD (74 atoms): 2,600 s on 16 vCPUs (AMD EPYC).", "rev-vdW-DF2 search for a saddle and its ends in our DFT code, with the learned potential PET-MAD choosing the steps, 2 runs (74 atoms): 1,019 to 1,678 s each on 16 vCPUs (Intel Xeon).", "rev-vdW-DF2 relaxation of a slab in our DFT code (64 atoms): 82 s on 16 vCPUs (Intel Xeon).", "rev-vdW-DF2 single point on a slab in our DFT code, with a search for lower electronic states, 3 runs (64 to 74 atoms): 138 to 294 s each on 16 vCPUs (AMD EPYC, Intel Xeon).", "r²SCAN+rVV10 single point on a slab in our DFT code, with a search for lower electronic states, 2 runs (64 to 74 atoms): 241 to 428 s each on 16 vCPUs (AMD EPYC).", "optB88-vdW single point on a slab in our DFT code, with a search for lower electronic states, 2 runs (64 to 74 atoms): 186 to 277 s each on 16 vCPUs (AMD EPYC, Intel Xeon).", "RPBE single point on a slab in our DFT code, with a search for lower electronic states, 2 runs (64 to 74 atoms): 124 to 468 s each on 16 vCPUs (AMD EPYC, Intel Xeon).", "searches for saddles and their ends with a learned potential, and not DFT (74 atoms): 13 s on one shared H100.", "rev-vdW-DF2 force constants of an adsorbate by finite differences in our DFT code, 2 runs (74 atoms): 984 to 1,332 s each on 16 vCPUs (AMD EPYC, Intel Xeon)."]}